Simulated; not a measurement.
{"formula": "Pd6ZnIn3", "space_group": "P2_1/m", "property": "orbital make-up of the electronic states", "method": {"name": "r²SCAN, with Löwdin's projections of the states", "program": "our DFT code", "known_error": "In our tests on 61 crystals, our DFT code and VASP agreed within 0.05 eV on a centre and 1 point on a share nine times in ten, but another choice of orbitals often changes a share by 10 to 60% of itself, and typically moves a centre by 0.1 eV, or by 0.3 for an early metal's d and 0.7 for a metal's p."}, "notes": ["Our DFT code projects the states on free atoms' orbitals, made orthogonal by Löwdin's method, and our own script averages over energy, so counts and shares are approximate.", "A shell's centre is the mean energy of the middle 80% of its filled states, over all its element's atoms, and its marks are the means around their 10% and 90% points. Its count includes its share of the bonds, so a formally empty shell has one too.", "In our tests against measurement (in arXiv:1505.05245 and arXiv:2007.11150), r²SCAN put the d states of Zn and Cd 1.6 to 3.2 eV too high.", "Energies are from the Fermi level, and states are counted down to −12 eV, or −17 for Zn 3d, In 5s and In 5p. A shell may have gaps between its marks, so its centre is a mean and needn't be a level. Weight in a distant band can pull a mark far out, and the centre too.", "Densities of states are of both spins, and are converged to about 5%, except beside narrow peaks and in dips. Those at the Fermi level are averaged over about 0.1 eV, so beside a steep edge they take in its tail.", "The rest of the states lies in shells that aren't named, such as most elements' outer s, or in no orbital, as between the atoms. Most metals' empty p shells aren't projected on, so their neighbours' counts and shares take in part of that weight.", "These states are calculated without spin–orbit coupling, which would split In 5p."], "structure": {"cell": {"a": 7.561, "b": 4.634, "c": 9.953, "beta": 111.62}, "sites": [["Pd", "2e", 0.0354, 0.25, 0.422], ["Pd", "2e", 0.257, 0.25, 0.0099], ["Pd", "2e", 0.3438, 0.25, 0.321], ["Pd", "2e", 0.4359, 0.25, 0.6354], ["Pd", "2e", 0.643, 0.25, 0.1965], ["Pd", "2e", 0.8317, 0.25, 0.8221], ["Zn", "2e", 0.5466, 0.25, 0.9144], ["In", "2e", 0.1381, 0.25, 0.7167], ["In", "2e", 0.7137, 0.25, 0.5126], ["In", "2e", 0.9646, 0.25, 0.1175]], "relaxed_in": "r²SCAN", "starting_structure": "a calculated one from the Alexandria database"}, "values": {"filled_shells": {"Pd 4d": {"electrons_per_atom": 9.4, "centre_eV": -3.04, "lower_mark_eV": -4.7, "upper_mark_eV": -1.5}, "Zn 3d": {"electrons_per_atom": 10.0, "centre_eV": -7.38, "lower_mark_eV": -7.5, "upper_mark_eV": -6.8}, "In 5s": {"electrons_per_atom": 1.1, "centre_eV": -6.57, "lower_mark_eV": -8.9, "upper_mark_eV": -1.9}, "In 5p": {"electrons_per_atom": 2.1, "centre_eV": -3.87, "lower_mark_eV": -7.3, "upper_mark_eV": -0.7}}, "states_at_the_fermi_level_per_eV_per_atom": 0.33, "mean_states_per_eV_per_atom_in_ranges_from_the_fermi_level": {"−1.5 to 0 eV": 0.52, "−0.3 to 0 eV": 0.32, "0 to 0.3 eV": 0.36, "0 to 1.5 eV": 0.32}, "shares_at_the_fermi_level_percent": {"Pd 4d": 44, "In 5p": 31, "In 5s": 6, "the rest": 19}, "states_at_the_fermi_level_per_eV_per_atom_of_its_element": {"Pd 4d": 0.24, "Zn 3d": 0.007, "In 5s": 0.071, "In 5p": 0.34}}, "ground_state": {"method": "r²SCAN", "program": "our DFT code", "energy_above_hull_meV_per_atom": 46, "magnetic_order": "none"}, "notes_on_the_results": {"notes": ["Within 1.5 eV of the Fermi level the density of states, per eV and atom and averaged over about 0.1 eV, is highest (1.30) at the lower end of that range. Within 1.5 eV of the Fermi level it is lowest (0.28) at the upper end of that range."]}, "run_times": {"this_property": ["Our DFT code, r²SCAN single point with density of states (20 atoms, 160 k-points, 980-point k-mesh for the density of states): 4.2 min on 16 vCPUs (Intel Xeon)."]}}